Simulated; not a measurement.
{"series": "Interstitials at interface 1, in a stack of amorphous HfO₂ between W(110) electrodes with 6.2 more O per nm², by the element", "what_changes": "the element", "about": "These values are gathered from the members' own records, and the series may have further members that aren't given here. A pair of members is compared in the methods that have both. The methods disagree on it if two put it in opposite orders, each by more than any stated margin, and it's otherwise too close to tell if one is within that margin. Signs are counted likewise. A percentage is null where the mean size is within the margin. Agreement between methods doesn't show that they're right.", "quantities": [{"quantity": "the formation energy at the electrode's Fermi level, with atoms from their elements, in eV", "methods_and_checks": ["Plane-wave PAW DFT, with waves that fade out about a cutoff of 510 eV and end at 561, a shifted 2×2×1 k-mesh and 0.2 eV of Gaussian smearing, extrapolated to none. The meta-GGA r²SCAN relaxed all the atoms, and so did the screened hybrid HSE06 for a defect that was put over 3.5 Å into the oxide. The other values, with the meta-GGA LAK's and the GGA PBEsol's, are single points on r²SCAN's structures. Each functional's last run had a search for lower electronic states, and a free spin unless a note says otherwise. A hybrid gives the oxide the widest gap of these, and is the least suited to the metal. Against 10 measured barriers for electrons, in stacks with stoichiometric interfaces, HSE06 was 1.34 eV off on average (42% of their size), mostly too low. That failed our check, as it did no better between like cases than predicting no change. Against 8 measured barriers for electrons, in stacks with oxidised interfaces, HSE06 was 0.80 eV off on average (25% of their size), mostly too low. That failed our check, as it did no better between like cases than predicting no change. A defect's shift of the barrier had the measured sign in 9 of 9 cases in HSE06, as a median over sites, though 7 of those medians were under 0.1 eV. No formation energy or size of a shift was checked. The cell is neutral, so any charge on the defect comes from the electrodes, whose Fermi level sets it. Every value is for this cell's 8.8 × 10¹³ defects per cm², with no correction to a lone defect. Inside the oxide that density favours smaller charges, lowers a positive defect's levels and raises a negative one's. No value has vibrations or temperature. "], "members": [{"member": "F, 2.2 Å from the electrode's outer plane at interface 1", "HSE06": -3.86, "LAK": -4.19, "r²SCAN": -4.18, "PBEsol": -3.92}, {"member": "H, 1.2 Å from the electrode's outer plane at interface 1", "HSE06": -0.51, "LAK": -0.5, "r²SCAN": -0.54, "PBEsol": -0.64}, {"member": "N, 1.3 Å from the electrode's outer plane at interface 1", "note": "In r²SCAN the bonding also changed over 5 Å from the defect (Hf135–O238, Hf146–O224, Hf151–O209 and Hf151–O224), which is particular to this model, and the bands' shifts include that dipole. Atoms there moved by up to 1.5 Å, so in another cell the energy could differ by half an eV or more.", "HSE06": -1.72, "LAK": -1.4, "r²SCAN": -1.79, "PBEsol": -1.99}, {"member": "O, 1.3 Å from the electrode's outer plane at interface 1", "note": "In r²SCAN the bonding also changed over 5 Å from the defect (O125–Hf146), which is particular to this model, and the bands' shifts include that dipole.", "HSE06": -3.74, "LAK": -3.88, "r²SCAN": -4.01, "PBEsol": -3.99}], "agreement": {"margin": 0.05, "all methods": {"on_each_member's_sign": {"agree": 4, "disagree": 0}, "on_each_pair's_order": {"agree": 5, "disagree": 1}}, "LAK against HSE06": {"on_each_member's_sign": {"agree": 4, "disagree": 0}, "on_each_pair's_order": {"agree": 6, "disagree": 0}, "mean_difference": -0.035, "mean_absolute_difference_as_percent_of_the_mean_size": 8.1, "mean_absolute_difference_in_changes_between_members_as_percent_of_their_mean_size": 17.4}, "r²SCAN against HSE06": {"on_each_member's_sign": {"agree": 4, "disagree": 0}, "on_each_pair's_order": {"agree": 6, "disagree": 0}, "mean_difference": -0.172, "mean_absolute_difference_as_percent_of_the_mean_size": 7.0, "mean_absolute_difference_in_changes_between_members_as_percent_of_their_mean_size": 8.9}, "PBEsol against HSE06": {"on_each_member's_sign": {"agree": 4, "disagree": 0}, "on_each_pair's_order": {"agree": 5, "disagree": 1}, "mean_difference": -0.178, "mean_absolute_difference_as_percent_of_the_mean_size": 7.2, "mean_absolute_difference_in_changes_between_members_as_percent_of_their_mean_size": 6.2}}}, {"quantity": "the shift of the electron barrier at the nearer interface, in eV", "methods_and_checks": ["Plane-wave PAW DFT, with waves that fade out about a cutoff of 510 eV and end at 561, a shifted 2×2×1 k-mesh and 0.2 eV of Gaussian smearing, extrapolated to none. The meta-GGA r²SCAN relaxed all the atoms, and so did the screened hybrid HSE06 for a defect that was put over 3.5 Å into the oxide. The other values, with the meta-GGA LAK's and the GGA PBEsol's, are single points on r²SCAN's structures. Each functional's last run had a search for lower electronic states, and a free spin unless a note says otherwise. A hybrid gives the oxide the widest gap of these, and is the least suited to the metal. Against 10 measured barriers for electrons, in stacks with stoichiometric interfaces, HSE06 was 1.34 eV off on average (42% of their size), mostly too low. That failed our check, as it did no better between like cases than predicting no change. Against 8 measured barriers for electrons, in stacks with oxidised interfaces, HSE06 was 0.80 eV off on average (25% of their size), mostly too low. That failed our check, as it did no better between like cases than predicting no change. A defect's shift of the barrier had the measured sign in 9 of 9 cases in HSE06, as a median over sites, though 7 of those medians were under 0.1 eV. No formation energy or size of a shift was checked. The cell is neutral, so any charge on the defect comes from the electrodes, whose Fermi level sets it. Every value is for this cell's 8.8 × 10¹³ defects per cm², with no correction to a lone defect. Inside the oxide that density favours smaller charges, lowers a positive defect's levels and raises a negative one's. No value has vibrations or temperature. "], "members": [{"member": "F, 2.2 Å from the electrode's outer plane at interface 1", "HSE06": 0.0, "LAK": 0.01, "r²SCAN": 0.01, "PBEsol": 0.01}, {"member": "H, 1.2 Å from the electrode's outer plane at interface 1", "HSE06": 0.01, "LAK": 0.02, "r²SCAN": 0.02, "PBEsol": 0.02}, {"member": "N, 1.3 Å from the electrode's outer plane at interface 1", "note": "In r²SCAN the bonding also changed over 5 Å from the defect (Hf135–O238, Hf146–O224, Hf151–O209 and Hf151–O224), which is particular to this model, and the bands' shifts include that dipole. Atoms there moved by up to 1.5 Å, so in another cell the energy could differ by half an eV or more.", "HSE06": 0.13, "LAK": 0.12, "r²SCAN": 0.12, "PBEsol": 0.1}, {"member": "O, 1.3 Å from the electrode's outer plane at interface 1", "note": "In r²SCAN the bonding also changed over 5 Å from the defect (O125–Hf146), which is particular to this model, and the bands' shifts include that dipole.", "HSE06": -0.05, "LAK": -0.03, "r²SCAN": -0.04, "PBEsol": -0.04}], "agreement": {"margin": 0.02, "all methods": {"on_each_member's_sign": {"agree": 2, "disagree": 0, "too_close_to_tell": 2}, "on_each_pair's_order": {"agree": 5, "disagree": 0, "too_close_to_tell": 1}}, "LAK against HSE06": {"on_each_member's_sign": {"agree": 2, "disagree": 0, "too_close_to_tell": 2}, "on_each_pair's_order": {"agree": 5, "disagree": 0, "too_close_to_tell": 1}, "mean_difference": 0.0075, "mean_absolute_difference_as_percent_of_the_mean_size": 26.3, "mean_absolute_difference_in_changes_between_members_as_percent_of_their_mean_size": 16.4}, "r²SCAN against HSE06": {"on_each_member's_sign": {"agree": 2, "disagree": 0, "too_close_to_tell": 2}, "on_each_pair's_order": {"agree": 5, "disagree": 0, "too_close_to_tell": 1}, "mean_difference": 0.005, "mean_absolute_difference_as_percent_of_the_mean_size": 21.1, "mean_absolute_difference_in_changes_between_members_as_percent_of_their_mean_size": 10.9}, "PBEsol against HSE06": {"on_each_member's_sign": {"agree": 2, "disagree": 0, "too_close_to_tell": 2}, "on_each_pair's_order": {"agree": 5, "disagree": 0, "too_close_to_tell": 1}, "mean_difference": 0.0, "mean_absolute_difference_as_percent_of_the_mean_size": 31.6, "mean_absolute_difference_in_changes_between_members_as_percent_of_their_mean_size": 21.8}}}]}